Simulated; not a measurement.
{"formula": "V3(PO4)4", "space_group": "P2_1/c", "property": "band gap", "method": {"name": "HSE06, without phonons or spin–orbit coupling", "program": "dft", "known_error": "In our tests on seven magnetic oxides of Ti or V, HSE06's gap was 0.9 to 2.2 eV wider than the measured one."}, "notes": ["The least direct gap is taken within one spin.", "Excitations within a partly filled d shell can absorb light far below this gap.", "Coordinates of k are in the reciprocal axes of the conventional cell.", "The remaining notes are on the crystal's structure and ground state.", "r²SCAN+U can choose the wrong magnetic order, or give one to a crystal that really has none.", "A U can give moments to a compound with one d electron that really has none, as it does the metal SrVO₃, and VO₂, whose ions really pair."], "structure": {"cell": {"a": 8.216, "b": 5.053, "c": 15.248, "beta": 114.4}, "sites": [["V", "2a", 0, 0, 0], ["V", "4e", 0.3197, 0.1026, 0.3028], ["P", "4e", 0.0312, 0.5027, 0.1461], ["P", "4e", 0.4289, 0.074, 0.1184], ["O", "4e", 0.0285, 0.7034, 0.935], ["O", "4e", 0.0633, 0.7241, 0.6146], ["O", "4e", 0.1247, 0.0157, 0.3208], ["O", "4e", 0.1987, 0.0836, 0.7318], ["O", "4e", 0.2467, 0.0999, 0.0351], ["O", "4e", 0.41, 0.0415, 0.2153], ["O", "4e", 0.4528, 0.6934, 0.8768], ["O", "4e", 0.4844, 0.1866, 0.8949]], "relaxed_in": "r²SCAN+U (U = 1 eV on V)", "starting_structure": "a calculated one from the Materials Project"}, "values": {"band_gap_eV": 2.5, "gap_type": "indirect", "valence_top_at": "zone-boundary point k = (0.5, 0.5, 0)", "conduction_bottom_at": "Γ", "least_direct_gap_eV": 2.69, "least_direct_gap_at": "zone-boundary point k = (0.5, 0.5, 0)", "sizes_of_the_largest_moments_within_atomic_spheres_μB": {"V": 0.8}}, "ground_state": {"method": "r²SCAN+U", "program": "dft", "energy_above_hull_meV_per_atom": 23, "band_gap_eV": 0.91, "magnetic_order": "ferromagnetic"}, "notes_on_the_results": {"notes": ["Both edges belong to the majority spin."]}, "run_times": {"this_property": ["HSE06 single point with band energies (46 atoms, 18 k-points, bands at 9 k-points, spin-polarised): 2.4 min on 32 vCPUs (AMD EPYC)."]}}